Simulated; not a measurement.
{"material": "amorphous Hf₅₉Ge₂₂Ta₁₉ oxide", "nominal_atomic_percent": {"Ge": 7.11, "Hf": 19.06, "O": 67.69, "Ta": 6.14}, "how_its_cells_were_made": "The learned potential PET-MAD-S 1.6 cooled 6 melts of about 99 atoms (starting temperature 3800 to 4300 K) at 84 to 95 K/ps, with its pressure corrected to DFT's, to 45% of their starting temperature, and then to 300 K in a few ps. VASP, in r²SCAN+rVV10 without spin, then relaxed each glass's atoms and volume at 0 K. Springs kept the hot anions from pairing. So fast a quench leaves more disorder than a real glass has, and the composition may really crystallise or unmix.", "cell": "Number 5 of 6. One cell's values scatter about the glass's.", "atoms_in_the_cell": {"Ge": 7, "Hf": 19, "O": 67, "Ta": 6}, "structure": {"method": "A learned potential's quench, last relaxed in r²SCAN+rVV10 by our DFT code.", "cubic_cell_side_angstrom": 10.963, "positions_angstrom": {"Ge": [[10.44, 8.26, 2.48], [1.17, 7.51, 10.79], [3.24, 4.8, 5.27], [7.71, 2.78, 6.48], [10.13, 6.3, 4.63], [4.78, 7.72, 2.1], [8.47, 10.82, 9.83]], "Hf": [[10.23, 7.07, 8.05], [9.56, 3.15, 8.7], [7.67, 5.96, 2.46], [1.73, 4.1, 10.71], [3.95, 4.48, 2.24], [6.96, 2.77, 2.83], [4.3, 1.63, 0.31], [0.9, 1.79, 5.48], [8.36, 7.72, 10.73], [4.78, 1.86, 5.32], [6.44, 4.08, 10.81], [6.37, 6.78, 8.5], [10.81, 3.84, 2.27], [4.38, 9.0, 9.8], [4.42, 3.56, 8.14], [9.04, 10.57, 6.52], [3.16, 9.98, 4.67], [1.06, 4.63, 7.25], [3.1, 7.8, 7.08]], "O": [[5.71, 4.92, 9.0], [8.38, 6.92, 8.84], [10.11, 0.44, 4.89], [2.31, 1.93, 10.81], [1.97, 6.05, 10.44], [7.86, 9.46, 5.35], [0.61, 0.38, 6.9], [10.63, 5.09, 8.6], [4.75, 2.8, 3.49], [2.01, 3.91, 1.86], [1.25, 7.62, 8.15], [8.24, 1.17, 2.82], [5.22, 2.42, 9.56], [5.11, 10.82, 4.96], [8.68, 9.9, 8.4], [8.44, 6.11, 4.31], [6.99, 0.72, 9.66], [9.15, 7.3, 1.7], [6.15, 4.59, 2.14], [6.38, 8.12, 9.99], [2.55, 4.09, 8.57], [0.96, 7.95, 1.58], [6.19, 2.26, 1.03], [7.4, 5.93, 0.33], [4.52, 3.92, 6.09], [6.97, 2.5, 4.9], [1.94, 9.17, 5.99], [6.54, 7.63, 6.77], [8.07, 3.54, 9.93], [2.62, 5.93, 6.47], [2.89, 9.5, 8.29], [1.73, 10.17, 3.28], [9.6, 1.21, 9.88], [8.62, 3.96, 2.49], [10.9, 4.55, 0.49], [0.08, 5.27, 3.59], [3.61, 8.62, 3.1], [8.49, 9.67, 0.16], [5.39, 9.76, 7.99], [4.35, 7.3, 8.56], [6.35, 7.45, 2.75], [3.72, 0.35, 1.75], [4.13, 3.79, 0.31], [8.45, 4.19, 7.14], [0.43, 2.8, 9.63], [8.87, 1.63, 7.21], [3.7, 5.63, 3.88], [10.59, 1.75, 1.34], [9.97, 9.92, 2.39], [0.57, 10.54, 9.41], [10.7, 6.08, 6.27], [4.45, 0.07, 9.94], [10.47, 7.66, 10.12], [0.15, 2.28, 3.67], [2.48, 8.71, 10.76], [1.19, 10.72, 0.86], [0.09, 2.98, 6.92], [6.88, 0.17, 6.84], [4.11, 6.29, 1.39], [2.81, 1.08, 5.06], [4.61, 9.01, 0.89], [10.6, 7.93, 4.16], [4.39, 8.52, 5.67], [4.05, 1.55, 7.39], [1.9, 3.7, 5.43], [10.35, 8.92, 7.01], [6.18, 2.48, 7.29]], "Ta": [[9.99, 0.72, 2.97], [6.14, 9.4, 6.14], [1.03, 9.75, 7.77], [2.64, 9.8, 1.63], [5.64, 0.74, 8.35], [0.52, 1.09, 10.64]]}}, "density": {"method": "The volume that VASP's r²SCAN+rVV10 gave after the learned potential's quench.", "known_error": "It was 4% from the measured density (root mean square) in 45 oxide glasses and dense films.", "g_per_cm3": 7.63}, "thermal_conductivity": {"method": "Calculated by the harmonic theory of Allen and Feldman, in r²SCAN+rVV10 without spin, by our plane-wave PAW DFT code. That relaxed the cell's atoms again at its volume, to 0.003 eV/Å, and found its force constants by perturbation theory, at 500 eV and Γ. They were interpolated to 4×4×4 wavevectors, with the long-ranged forces of the Born charges. A mode's diffusivity sums its couplings to the others by the heat flux, and we gave that sum's delta function a Gaussian's standard deviation of 1.1 meV, which is four spacings of the lower half of the modes. The modes have Bose–Einstein statistics, and the structure is frozen at every temperature. Anharmonicity, the long free paths of sound waves, any electrons' heat and a film's interfaces are left out.", "known_error": "It usually reads low, and it failed its check on films. For about 55 bulk oxide glasses at room temperature, it gave a median 0.8 of the measured value, and 0.65 to 1.1 for eight in ten. About a quarter of those were measured as diffusivities, which we multiplied by our own heat capacities. For 19 oxide and nitride films the median was 0.8 too, but that range was 0.5 to 1.6, and it predicted the changes between one laboratory's films no better than assuming none. In–Zn and In–Ga–Zn oxides read 0.45 to 0.75, and no oxide of Hf or Zr could be checked. Other temperatures are nearly unchecked, and the cold values can be much lower still, as Si₃N₄'s was at 100 K.", "at_300_k_w_per_m_k": 0.691, "along_x_y_and_z_at_300_k_w_per_m_k": [0.703, 0.657, 0.713], "by_temperature_w_per_m_k": {"100 K": 0.349, "150 K": 0.472, "200 K": 0.567, "250 K": 0.638, "300 K": 0.691, "400 K": 0.759, "500 K": 0.799, "600 K": 0.823}}, "dielectric_response": {"method": "Perturbation theory in r²SCAN+rVV10 by our DFT code, on a shifted 2×2×2 mesh, with the ions' part from the harmonic modes at Γ. One soft mode can dominate that part in a cell.", "known_error": "These weren't themselves checked against measurements. In 356 oxide cells both constants were a median 2% above those of a method in VASP, whose static constant erred by about 25% against measured oxides. That one was 1.6 to 1.8 times too high for five of nine films with much La or Zr, and only 0.4 to 0.6 of the four highest measured constants, those of Nb₂O₅, SrTa₂O₆, LaLuO₃ and a bismuth borate.", "electronic_dielectric_constant": 3.91, "static_dielectric_constant": 15.2, "mean_born_charges_e": {"Ge": 3.62, "Hf": 4.94, "O": -2.28, "Ta": 5.64}}, "run_times": ["r²SCAN+rVV10 relaxation, perturbation theory with a field and Allen–Feldman sums in our DFT code (99 atoms): 818 s on 16 vCPUs (AMD EPYC)."]}